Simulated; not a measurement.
{"title": "On fluorinated α-Al₂O₃(0001), with 10.2 F per nm², SiHCl(CH₃)₂ hands one H to one Al atom, and leaves with one of the surface's halogen atoms", "sort": "barrier of a ligand exchange", "process": "A model of a step in thermal atomic layer etching. Materials and reagents are varied systematically, so this pair needn't be a known or workable etch.", "equation": "F* + SiHCl(CH₃)₂ → H* + SiFCl(CH₃)₂", "notation": "A star marks what is bound to the surface. Each gas is the one written molecule, though some would condense or form dimers, as those of Al and Ga do strongly.", "surface": "fluorinated α-Al₂O₃(0001), with 10.2 F per nm². The reacting atom is one of the top Al atoms, chosen for its bonds to F. It starts with 2 O and 2 F as neighbours, of which 1 F is terminal. Only paths that hand the ligand to that atom were searched.", "series": [{"series": "On fluorides and fluorinated surfaces, SiHCl(CH₃)₂ hands one H to a metal atom, and leaves with one of the surface's halogen atoms", "what_changes": "the surface", "here": "fluorinated α-Al₂O₃(0001), with 10.2 F per nm²"}, {"series": "On surfaces of Al₂O₃ that end in a halide, SiHCl(CH₃)₂ hands one H to a metal atom, and leaves with one of the surface's halogen atoms", "what_changes": "the face or the site", "here": "fluorinated α-Al₂O₃(0001), with 10.2 F per nm²"}, {"series": "On fluorinated α-Al₂O₃(0001), with 10.2 F per nm², a reagent hands one H to one Al atom, and leaves with one of the surface's halogen atoms", "what_changes": "the reagent", "here": "SiHCl(CH₃)₂"}], "method": {"slab": "The slab was cut from the bulk crystal, with 4 Al–O₃–Al layers, of which the lowest is held. Some of the top layer's O were each exchanged for two F, at places that were sought with the learned potential PET-MAD and ranked in r²SCAN+rVV10. Its back has the same ending, which is held too. For this record DFT relaxed all but the 42 held atoms of the slab's 154 (Al₅₆O₇₀F₂₈), in a periodic cell of 12.58 by 12.58 Å at 120° (1.37 nm²) that is 27.5 Å high.", "dft": "Plane-wave PAW DFT, with a cutoff of 570 eV (around which the plane waves fade out), the Γ point alone, Gaussian smearing of 0.02 eV and a dipole correction. Each gas is one molecule in a box, at the same cutoff. Structures were converged on r²SCAN+rVV10's own forces, to 0.03 eV/Å unless a doubt says otherwise, by our optimiser, in which a learned potential only chooses the next point. Each energy is then a single point with a search for lower electronic states, magnetic ones included. The values in HSE06-D3(BJ), rev-vdW-DF2, RPBE and ωB97M-V are such single points on r²SCAN+rVV10's structures, and not those methods' own minima or saddles. RPBE has no dispersion term, so can put a state that dispersion binds, as it does a large adsorbed molecule, far too high.", "search": "Paths were searched with the potential PET-MAD (PET-MAD-S 1.6, learned from r²SCAN without spin), with D3(BJ) added. From 15 choices of reacting atoms it relaxed 224 poses with the bonds half made, tried to climb from 39 of them to saddles, and drove the bonds from 20 other starts, and found 22 paths, repeats included. The choices were of these sorts: Si goes to a terminal F of the same Al atom; Si goes to a terminal F that isn't bonded to that Al atom; Si goes to a bridging F of the same Al atom; Si goes to a bridging F that isn't bonded to that Al atom. 2 of the lowest paths were then tried in DFT. The record gives one that runs downhill from the gas if there is one, and otherwise the lowest, preferring those without side reactions. Each saddle has a negative curvature in DFT, and was followed down on both sides. A lower path, or another reaction altogether, may exist. Any barrier between the gas and the path's start wasn't searched for in DFT. Where a path's products lie above its saddle, it was ranked mostly by their energy in the potential. The potential also searched for deeper bound states, from about 30 starts in which the ligand had already passed. In r²SCAN+rVV10, none had a rise to the products over 0.1 eV above the path's largest. DFT relaxed the adsorbed complex from a given start, which came from this gas's other exchange on this surface.", "zero_point_terms": "They are harmonic, from the vibrations of 16 atoms at and around the reacting bonds, with all the others held.", "warnings": "The optimiser's points go through the program's interface for dynamics, which can warn of a trajectory's energy whenever the search jumps to an unrelated structure. A real change of electronic state at a given structure shows against its single point, and is then listed as a doubt."}, "known_errors": ["This sort missed our check against the temperatures at which chlorosilanes begin to exchange Cl for F on fluoride powders, which tests only an order. Over 14 cases, the path's highest point over the free reagent in r²SCAN+rVV10 put 16 of 22 like pairs (73%) in the measured order, where the mark was 75% and chance gives 50%. No other reagent or sort of surface was tested. Si(CH₃)₄, which doesn't react, lay above SiCl₄ on 5 of the 5 fluorides that have both values, where the mark was 5 of 6. No single step's measured barrier was found.", "A search with twice the effort and another seed led DFT to a highest saddle or a product over 0.1 eV lower in 8 of 28 repeated cases (by up to 1.19 eV), and to another sort of outcome in 3. On bare oxides alone, it found a lower one in 4 of 7. A finer k-mesh changed 14 cases' energies by 0.003 eV on average (0.4% of their mean size), and by at most 0.01.", "Molecules and crystals passed our check of the changes between like cases, against measured or tabulated enthalpies, which include the vibrations that these energies lack. r²SCAN+rVV10's mean errors, with their shares of the enthalpies' mean size, were 0.17 eV (5%) for 19 sublimations of halides, 0.10 eV (9%) for 13 gaseous dimers and adducts, 0.31 eV (33%) for 9 gas reactions that each exchange two to four F for Cl (half of it from InF₃ alone) and 0.33 eV (35%) for 4 reactions that form gaseous acetylacetonates. In the first two groups its values mostly lie above the enthalpies. On r²SCAN+rVV10's structures the four shares were 4, 8, 50 and 52% in HSE06-D3(BJ); 11, 10, 39 and 46% in rev-vdW-DF2; 43, 42, 41 and 53% in RPBE; 4, 5, 35 and 24% in ωB97M-V.", "Energies are electronic ones, extrapolated to no smearing, with no zero-point, thermal or entropy terms and no spin–orbit coupling. They hold for this slab and coverage, and the slab's size wasn't varied for this case."], "reacting_bonds": {"site_and_mechanism": "Si goes to a terminal F of the same Al atom", "bonds_to_form": ["H156–Al144", "Si155–F153"], "bonds_to_break": ["Si155–H156"], "bonds_free_to_break_or_stay": ["F153–Al144"]}, "outcome": "One saddle was found on the path.", "values": [{"quantity": "barrier", "definition": "The energy of the saddle less that of the adsorbed complex. The path itself starts 0.25 eV above the latter, and no barrier between those two was calculated.", "eV": {"r²SCAN+rVV10": 0.98, "HSE06-D3(BJ)": 0.95, "rev-vdW-DF2": 0.94, "RPBE": 0.87, "ωB97M-V": 1.03}, "agreement": "The slab's 4 methods with dispersion span 0.09 eV, or 9% of r²SCAN+rVV10's value.", "zero_point_term_to_add_eV": {"r²SCAN+rVV10": 0.0}}, {"quantity": "saddle's energy from the gas", "definition": "The energy of the saddle less that of the reactants apart. It's negative where the saddle lies below the gas's level.", "eV": {"r²SCAN+rVV10": 0.23, "HSE06-D3(BJ)": 0.18, "rev-vdW-DF2": 0.32, "RPBE": 1.01, "ωB97M-V": 0.26}, "agreement": "The slab's 4 methods with dispersion agree on the sign, and span 0.14 eV, or 61% of r²SCAN+rVV10's value. RPBE, without dispersion, has the same sign as r²SCAN+rVV10.", "zero_point_term_to_add_eV": {"r²SCAN+rVV10": 0.03}}, {"quantity": "reverse barrier", "definition": "The energy of the saddle less that of the path's end.", "eV": {"r²SCAN+rVV10": 0.51, "HSE06-D3(BJ)": 0.5, "rev-vdW-DF2": 0.5, "RPBE": 0.47, "ωB97M-V": 0.59}, "agreement": "The slab's 4 methods with dispersion span 0.09 eV, or 18% of r²SCAN+rVV10's value.", "zero_point_term_to_add_eV": {"r²SCAN+rVV10": 0.01}}, {"quantity": "largest rise", "definition": "Each method's own largest rise from one state to a later one, between the reactants and the products, among the states that it calculated. In r²SCAN+rVV10 it's from the adsorbed complex to the products apart.", "eV": {"r²SCAN+rVV10": 1.01, "HSE06-D3(BJ)": 1.04, "rev-vdW-DF2": 0.94, "RPBE": 1.01, "ωB97M-V": 1.03}, "agreement": "The slab's 4 methods with dispersion span 0.10 eV, or 10% of r²SCAN+rVV10's value.", "zero_point_term_to_add_eV": {"r²SCAN+rVV10": -0.05}}, {"quantity": "adsorption energy", "definition": "The energy of the adsorbed complex less that of the reactants apart. It's negative where the gas binds, before it reacts. Only places near the reacting sites were searched.", "eV": {"r²SCAN+rVV10": -0.75, "HSE06-D3(BJ)": -0.77, "rev-vdW-DF2": -0.63, "RPBE": 0.14, "ωB97M-V": -0.77}, "agreement": "The slab's 4 methods with dispersion agree on the sign, and span 0.14 eV, or 19% of r²SCAN+rVV10's value. RPBE, without dispersion, has the opposite sign to r²SCAN+rVV10.", "zero_point_term_to_add_eV": {"r²SCAN+rVV10": 0.03}}, {"quantity": "reaction energy", "definition": "The energy of the products apart less that of the reactants apart. It's negative where the step releases energy. The surface after was relaxed from this path's end, and may not be in its lowest form.", "eV": {"r²SCAN+rVV10": 0.26, "HSE06-D3(BJ)": 0.27, "rev-vdW-DF2": 0.22, "RPBE": 0.27, "ωB97M-V": 0.22}, "agreement": "The slab's 4 methods with dispersion agree on the sign, and span 0.05 eV, or 19% of r²SCAN+rVV10's value. RPBE, without dispersion, has the same sign as r²SCAN+rVV10.", "zero_point_term_to_add_eV": {"r²SCAN+rVV10": -0.02}}, {"quantity": "reaction energy before anything leaves", "definition": "The energy of the path's end less that of the reactants apart.", "eV": {"r²SCAN+rVV10": -0.28, "HSE06-D3(BJ)": -0.32, "rev-vdW-DF2": -0.18, "RPBE": 0.54, "ωB97M-V": -0.33}, "agreement": "The slab's 4 methods with dispersion agree on the sign, and span 0.15 eV, or 54% of r²SCAN+rVV10's value. RPBE, without dispersion, has the opposite sign to r²SCAN+rVV10.", "zero_point_term_to_add_eV": {"r²SCAN+rVV10": 0.02}}, {"quantity": "desorption energy of what leaves", "definition": "The energy of the products apart less that of the path's end. It includes the surface's relaxation afterwards, and no barrier to it was searched for.", "eV": {"r²SCAN+rVV10": 0.54, "HSE06-D3(BJ)": 0.59, "rev-vdW-DF2": 0.4, "RPBE": -0.27, "ωB97M-V": 0.55}, "agreement": "The slab's 4 methods with dispersion agree on the sign, and span 0.19 eV, or 35% of r²SCAN+rVV10's value. RPBE, without dispersion, has the opposite sign to r²SCAN+rVV10.", "zero_point_term_to_add_eV": {"r²SCAN+rVV10": -0.04}}], "rate_constants": {"about": "log₁₀ of rates in s⁻¹ over one saddle at one site, by harmonic transition-state theory. Each takes its method's energies, and r²SCAN+rVV10's quantum vibrations of the atoms that the zero-point terms cover, with those under 50 cm⁻¹ raised to that. The spread is that of the methods with dispersion. It isn't the whole error, since tunnelling, other paths, anharmonic motion and the other atoms' entropy are left out. None is given where a barrier is too low for the theory, or from a molecule that the method binds by under 3kT. They haven't been checked against measurements, and aren't rates of growth or etching.", "tables": [{"of": "From the gas over the saddle. It's for a free site and an ideal gas at 1 Torr, and holds while adsorbed molecules mostly desorb again. None is given where they would mostly fill the site.", "rates": [{"celsius": 150, "log10_per_second": {"r²SCAN+rVV10": -3.5, "HSE06-D3(BJ)": -2.9, "rev-vdW-DF2": -4.6, "RPBE": -12.8, "ωB97M-V": -3.9}, "spread_in_decades": 1.7}, {"celsius": 250, "log10_per_second": {"r²SCAN+rVV10": -2.8, "HSE06-D3(BJ)": -2.3, "rev-vdW-DF2": -3.7, "RPBE": -10.3, "ωB97M-V": -3.1}, "spread_in_decades": 1.4}, {"celsius": 350, "log10_per_second": {"r²SCAN+rVV10": -2.3, "HSE06-D3(BJ)": -1.9, "rev-vdW-DF2": -3.0, "RPBE": -8.7, "ωB97M-V": -2.6}, "spread_in_decades": 1.1}]}, {"of": "From the adsorbed complex over the saddle. The molecule can desorb instead, so this doesn't rank gases by how readily they react.", "rates": [{"celsius": 150, "log10_per_second": {"r²SCAN+rVV10": 0.3, "HSE06-D3(BJ)": 0.6, "rev-vdW-DF2": 0.7, "RPBE": null, "ωB97M-V": -0.4}, "spread_in_decades": 1.1}, {"celsius": 250, "log10_per_second": {"r²SCAN+rVV10": 2.5, "HSE06-D3(BJ)": 2.8, "rev-vdW-DF2": 2.8, "RPBE": null, "ωB97M-V": 2.0}, "spread_in_decades": 0.8}, {"celsius": 350, "log10_per_second": {"r²SCAN+rVV10": 4.0, "HSE06-D3(BJ)": 4.2, "rev-vdW-DF2": 4.2, "RPBE": null, "ωB97M-V": 3.5}, "spread_in_decades": 0.7}]}, {"of": "Backwards from the path's end over the saddle. The molecule can desorb instead, so this doesn't rank gases by how readily they react.", "rates": [{"celsius": 150, "log10_per_second": {"r²SCAN+rVV10": 6.2, "HSE06-D3(BJ)": 6.3, "rev-vdW-DF2": 6.3, "RPBE": null, "ωB97M-V": 5.2}, "spread_in_decades": 1.1}, {"celsius": 250, "log10_per_second": {"r²SCAN+rVV10": 7.4, "HSE06-D3(BJ)": 7.5, "rev-vdW-DF2": 7.5, "RPBE": null, "ωB97M-V": 6.6}, "spread_in_decades": 0.9}, {"celsius": 350, "log10_per_second": {"r²SCAN+rVV10": 8.2, "HSE06-D3(BJ)": 8.2, "rev-vdW-DF2": 8.2, "RPBE": null, "ωB97M-V": 7.5}, "spread_in_decades": 0.7}]}]}, "notes": ["Where two minima follow each other on the path, the saddle between them wasn't located. They can differ in conformation or in bonding."], "states": {"about": "All of these are r²SCAN+rVV10's, unless a key names another method. An atom's number is its place in the cell, and a bonded neighbour is any atom within about 1.3 times the sum of the covalent radii, which at a saddle can be a mere contact. Energies count from the surface before the step, with any arriving gas far away. An imaginary wavenumber is from DFT's curvature along a direction that the optimiser's model gave, so its size is a lower limit. Stiff vibrations are the harmonic ones above 1300 cm⁻¹, of the atoms around the reacting bonds alone. A slab's gap and edges are those of the whole thin slab at its k-points, surface states and underside included, so they aren't the material's own. Where a molecule has no bound empty level, its LUMO is a state of its box. The dipole is the whole cell's, and is positive where its positive end is on top.", "in_order": [{"state": "the surface before the step", "is": "a minimum", "lengths_Å": {"F153–Al144": 1.63}, "bonded_neighbours_Å": {"Al144": "F153 1.63, F137 1.87, O130 1.75, O125 1.75", "F153": "Al144 1.63"}, "bader_charges_e": {"Al144": 2.6, "F153": -0.86}, "gap_eV": {"r²SCAN+rVV10": 6.53, "HSE06-D3(BJ)": 7.62}, "band_edges_from_the_vacuum_eV": {"r²SCAN+rVV10": {"highest_filled": -10.26, "lowest_empty": -3.73}, "HSE06-D3(BJ)": {"highest_filled": -11.18, "lowest_empty": -3.56}}, "dipole_e_Å": -0.01}, {"state": "the arriving gas", "is": "a molecule of SiC₂H₇Cl", "lengths_Å": {"Si155–H156": 1.48}, "bonded_neighbours_Å": {"Si155": "H156 1.48, C158 1.86, C162 1.86, Cl157 2.07", "H156": "Si155 1.48"}, "bader_charges_e": {"Si155": 2.92, "H156": -0.7}, "homo_lumo_gap_eV": {"r²SCAN+rVV10": 7.35, "HSE06-D3(BJ)": 7.63}}, {"state": "the adsorbed complex", "is": "a minimum off the path, the lowest that was found with the gas whole, which may lie at another site", "energy_eV": -0.75, "lengths_Å": {"Si155–H156": 1.48, "Cl157–Al144": 2.39, "Cl157–F153": 2.83}, "bonded_neighbours_Å": {"Al144": "F153 1.67, F137 2.15, O130 1.77, O125 1.77, Cl157 2.39", "F153": "Al144 1.67", "Si155": "H156 1.48, C158 1.84, C162 1.84, Cl157 2.18", "H156": "Si155 1.48", "Cl157": "Si155 2.18, Al144 2.39"}, "bader_charges_e": {"Al144": 2.59, "F153": -0.88, "Si155": 2.88, "H156": -0.69, "Cl157": -0.8, "sum over the atoms from the gas": 0.07}, "gap_eV": {"r²SCAN+rVV10": 6.08, "HSE06-D3(BJ)": 6.91}, "dipole_e_Å": 1.08, "other_bonds_since_the_reactants": "Al144–Cl157 formed"}, {"state": "the path's start", "is": "a minimum", "energy_eV": -0.5, "lengths_Å": {"H156–Al144": 2.9, "Si155–F153": 3.23, "Si155–H156": 1.5, "F153–Al144": 1.63}, "bonded_neighbours_Å": {"Al144": "F153 1.63, F137 1.89, O130 1.75, O125 1.75", "F153": "Al144 1.63", "Si155": "H156 1.50, C162 1.85, C158 1.85, Cl157 2.07", "H156": "Si155 1.50"}, "bader_charges_e": {"Al144": 2.6, "F153": -0.88, "Si155": 2.92, "H156": -0.72, "sum over the atoms from the gas": 0.04}, "gap_eV": {"r²SCAN+rVV10": 4.29, "HSE06-D3(BJ)": 5.09}, "dipole_e_Å": 0.24}, {"state": "intermediate 1", "is": "a minimum", "energy_eV": -0.47, "lengths_Å": {"H156–Al144": 2.01, "Si155–F153": 2.94, "Si155–H156": 1.56, "F153–Al144": 1.65}}, {"state": "the saddle", "is": "a saddle", "energy_eV": 0.23, "lengths_Å": {"H156–Al144": 1.66, "Si155–F153": 1.95, "Si155–H156": 1.8, "F153–Al144": 1.76}, "angles_deg": {"Si155–H156–Al144": 109, "F153–Al144–H156": 80, "H156–Si155–F153": 71, "Al144–F153–Si155": 99}, "imaginary_wavenumber_per_cm": 113, "bonded_neighbours_Å": {"Al144": "H156 1.66, O130 1.76, O125 1.77, F153 1.76, F137 2.14", "F153": "Al144 1.76, Si155 1.95", "Si155": "H156 1.80, C158 1.85, C162 1.85, F153 1.95, Cl157 2.05", "H156": "Al144 1.66, Si155 1.80"}, "bader_charges_e": {"Al144": 2.57, "F153": -0.9, "Si155": 2.95, "H156": -0.75}, "gap_eV": {"r²SCAN+rVV10": 5.04, "HSE06-D3(BJ)": 5.84}, "dipole_e_Å": 0.79}, {"state": "the path's end", "is": "a minimum", "energy_eV": -0.28, "lengths_Å": {"H156–Al144": 1.57, "Si155–F153": 1.73, "Si155–H156": 3.1, "F153–Al144": 1.87}, "bonded_neighbours_Å": {"Al144": "H156 1.57, O130 1.77, O125 1.77, F153 1.87", "F153": "Si155 1.73, Al144 1.87", "Si155": "F153 1.73, C158 1.82, C162 1.83, Cl157 2.03", "H156": "Al144 1.57"}, "bader_charges_e": {"Al144": 2.52, "F153": -0.92, "Si155": 3.03, "H156": -0.73}, "gap_eV": {"r²SCAN+rVV10": 5.75, "HSE06-D3(BJ)": 6.61}, "dipole_e_Å": 1.14, "other_bonds_since_the_reactants": "F137–Al144 parted"}, {"state": "the surface after the step", "is": "a minimum", "lengths_Å": {"H156–Al144": 1.55}, "stiff_vibrations_per_cm": [2051], "bonded_neighbours_Å": {"Al144": "H156 1.55, O130 1.77, O125 1.77, F137 1.91", "H156": "Al144 1.55"}, "bader_charges_e": {"Al144": 2.49, "H156": -0.72}, "gap_eV": {"r²SCAN+rVV10": 6.16, "HSE06-D3(BJ)": 7.03}, "band_edges_from_the_vacuum_eV": {"r²SCAN+rVV10": {"highest_filled": -9.64, "lowest_empty": -3.47}, "HSE06-D3(BJ)": {"highest_filled": -10.31, "lowest_empty": -3.28}}, "dipole_e_Å": 0.17}, {"state": "the leaving gas", "is": "a molecule of SiC₂H₆ClF", "lengths_Å": {"Si155–F153": 1.6}, "bonded_neighbours_Å": {"F153": "Si155 1.60", "Si155": "F153 1.60, C162 1.84, C158 1.84, Cl157 2.06"}, "bader_charges_e": {"F153": -0.87, "Si155": 3.08}, "homo_lumo_gap_eV": {"r²SCAN+rVV10": 7.42, "HSE06-D3(BJ)": 7.71}}]}, "structures": {"about": "Positions in Å of the reacting groups and the atoms that hold them, with the vacuum along +z. The minima and saddles are r²SCAN+rVV10's. The slab is periodic in its plane, so two bonded atoms may be printed a cell apart.", "the path's start": "O125 6.86 0.42 14.75; O130 4.07 -0.02 14.75; F137 5.05 2.58 14.76; Al144 5.36 0.88 15.53; F153 5.31 1.38 17.08; Si155 4.57 -1.35 18.64; H156 4.49 -1.37 17.14; Cl157 6.57 -0.96 19.01; C158 3.51 0.00 19.32; H159 3.59 0.01 20.41; H160 3.81 0.98 18.95; H161 2.47 -0.18 19.06; C162 4.10 -3.00 19.34; H163 4.20 -2.98 20.42; H164 3.06 -3.23 19.09; H165 4.74 -3.80 18.96", "the saddle": "O125 6.85 0.43 14.74; O130 4.05 -0.03 14.75; F137 5.08 2.59 14.70; Al144 5.37 0.70 15.66; F153 4.90 1.76 16.98; Si155 5.38 0.62 18.48; H156 5.56 -0.32 16.95; Cl157 7.41 0.90 18.52; C158 4.60 1.91 19.55; H159 4.81 1.68 20.59; H160 4.96 2.92 19.33; H161 3.51 1.91 19.42; C162 4.77 -1.02 19.08; H163 4.69 -1.01 20.17; H164 3.77 -1.21 18.68; H165 5.41 -1.84 18.76", "the path's end": "O125 6.85 0.41 14.76; O130 4.07 -0.07 14.78; F137 5.08 2.70 14.70; Al144 5.44 0.36 15.82; F153 4.78 1.71 16.94; Si155 4.56 1.72 18.66; H156 5.71 -0.64 17.00; Cl157 6.49 1.76 19.30; C158 3.68 3.28 18.98; H159 3.54 3.39 20.06; H160 4.22 4.15 18.62; H161 2.69 3.26 18.51; C162 3.69 0.17 19.07; H163 3.35 0.23 20.11; H164 2.80 0.04 18.45; H165 4.32 -0.71 18.96"}, "run_times": ["search for a molecule's low forms with the learned potential OrbMol-v2, 2 runs (11 atoms): 16 to 19 s each on 8 vCPUs (AMD EPYC).", "search for the step's paths with the learned potential PET-MAD and D3(BJ) (165 atoms): 7,644 s on 16 vCPUs (AMD EPYC).", "r²SCAN+rVV10 relaxation, with the learned potential PET-MAD choosing the steps, 15 runs (154 to 165 atoms): 52 to 509 s each on 16 vCPUs (AMD EPYC, Intel Xeon).", "r²SCAN+rVV10 single point, with a search for lower electronic states, 18 runs (154 to 165 atoms): 57 to 228 s each on 16 vCPUs (AMD EPYC, AMD EPYC 9755, Intel Xeon).", "r²SCAN+rVV10 relaxation of a molecule in the DFT code, with the learned potential PET-MAD choosing the steps, 3 runs (11 atoms): 21 to 92 s each on 8 vCPUs (AMD EPYC, Intel Xeon).", "r²SCAN+rVV10 single point of a molecule in the DFT code, with a search for lower electronic states, 5 runs (11 atoms): 28 to 60 s each on 8 vCPUs (AMD EPYC, Intel Xeon).", "r²SCAN+rVV10 search for saddles and their ends in the DFT code, with the learned potential PET-MAD choosing the steps (165 atoms): 912 s on 16 vCPUs (AMD EPYC).", "rev-vdW-DF2 single point of a molecule in the DFT code, with a search for lower electronic states, 4 runs (11 atoms): 27 to 46 s each on 8 vCPUs (AMD EPYC, Intel Xeon).", "RPBE single point of a molecule in the DFT code, with a search for lower electronic states, 4 runs (11 atoms): 12 to 85 s each on 8 vCPUs (AMD EPYC, Intel Xeon).", "HSE06-D3(BJ) single point of a molecule in the DFT code, with a search for lower electronic states, 4 runs (11 atoms): 26 to 57 s each on 8 vCPUs (AMD EPYC, Intel Xeon).", "ωB97M-V single point of a molecule in the DFT code, with a search for lower electronic states, 2 runs (11 atoms): 90 to 370 s each on 8 vCPUs (AMD EPYC, Intel Xeon).", "rev-vdW-DF2 single point, with a search for lower electronic states, 5 runs (154 to 165 atoms): 57 to 152 s each on 16 vCPUs (AMD EPYC, AMD EPYC 9755, Intel Xeon).", "RPBE single point, with a search for lower electronic states, 5 runs (154 to 165 atoms): 25 to 107 s each on 16 vCPUs (AMD EPYC, AMD EPYC 9755, Intel Xeon, Intel Xeon 6975P-C).", "HSE06-D3(BJ) single point, with a search for lower electronic states, 2 runs (154 atoms): 15 to 18 s each on one H200.", "ωB97M-V single point, with a search for lower electronic states, 2 runs (154 atoms): 22 to 31 s each on one H200.", "rev-vdW-DF2 single points on 4 structures in the DFT code, with a search for lower electronic states (165 atoms): 377 s on 16 vCPUs (Intel Xeon).", "RPBE single points on 4 structures in the DFT code, with a search for lower electronic states (165 atoms): 292 s on 16 vCPUs (Intel Xeon).", "HSE06-D3(BJ) single points on 4 structures in the DFT code, with a search for lower electronic states (165 atoms): 66 s on one H100.", "ωB97M-V single points on 4 structures in the DFT code, with a search for lower electronic states (165 atoms): 164 s on one H100.", "r²SCAN+rVV10 force constants by finite differences in the DFT code, 6 runs (154 to 165 atoms): 257 to 1,474 s each on 16 vCPUs (AMD EPYC, Intel Xeon).", "r²SCAN+rVV10 force constants by finite differences in the DFT code, 2 runs (11 atoms): 246 to 1,409 s each on 8 vCPUs (AMD EPYC, Intel Xeon).", "search for bound states with the learned potential PET-MAD and D3(BJ), 2 runs (165 atoms): 471 to 482 s each on 16 vCPUs (AMD EPYC, Intel Xeon).", "HSE06-D3(BJ) single point, with a search for lower electronic states, 3 runs (154 to 165 atoms): 15 to 28 s each on one H100.", "ωB97M-V single point, with a search for lower electronic states, 3 runs (154 to 165 atoms): 30 to 34 s each on one H100.", "search for low forms with the learned potential PET-MAD and D3(BJ) (154 atoms): 1,132 s on 16 vCPUs (Intel Xeon).", "r²SCAN+rVV10 relaxation of a molecule in the DFT code, with the learned potential OrbMol-v2 choosing the steps, 2 runs (11 atoms): 19 to 21 s each on 16 vCPUs (AMD EPYC).", "a run of the DFT code that needed more memory, 2 runs (11 atoms): 24 to 52 s each on 8 vCPUs (AMD EPYC).", "ωB97M-V single point of a molecule in the DFT code, with a search for lower electronic states (11 atoms): 19 s on one H100.", "ωB97M-V single point of a molecule in the DFT code, with a search for lower electronic states (11 atoms): 19 s on one H200."]}